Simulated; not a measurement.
{"formula": "Na5AgGe2S7", "space_group": "C2/c", "property": "Bader charges", "method": {"name": "r²SCAN, with Bader's analysis of the density", "program": "our DFT code", "known_error": "In our tests on over 100 crystals, our DFT code's and VASP's mean charges of an element differed by 0.01 e in the median, and by about 0.3 e at most, in perchlorates, where our DFT code's match a calculation with all the electrons."}, "notes": ["Sites are numbered by element in the order of the structure's list, and are given only where an element's atoms differ by 0.05 e or more.", "A Bader charge is not an oxidation state: in a salt it's usually smaller, and in an alloy it also counts how the atoms share the space.", "Our own script averages the atoms' charges, and gives any maximum of the density on a bond between two like atoms of a non-metal or metalloid to those atoms.", "The remaining notes are on the crystal's structure and ground state.", "r²SCAN puts Cu's and Ag's filled d levels too high, so such a compound's gap is typically 0.6 to 1.1 eV too narrow, and can close."], "structure": {"cell": {"a": 9.154, "b": 10.255, "c": 14.779, "beta": 103.89}, "sites": [["Na", "4a", 0, 0, 0], ["Na", "8f", 0.119, 0.3549, 0.0816], ["Na", "8f", 0.2435, 0.2236, 0.3599], ["Ag", "4e", 0, 0.9166, 0.25], ["Ge", "8f", 0.1592, 0.4223, 0.8603], ["S", "4e", 0, 0.4576, 0.25], ["S", "8f", 0.0625, 0.2368, 0.8928], ["S", "8f", 0.1307, 0.1128, 0.1837], ["S", "8f", 0.1953, 0.4338, 0.4746]], "relaxed_in": "r²SCAN", "starting_structure": "a measured one from the Crystallography Open Database"}, "values": {"mean_charges_e": {"Na": 0.87, "Ag": 0.38, "Ge": 1.42, "S": -1.08}, "charges_of_unlike_sites_e": {"S1": -0.96, "S2": -1.05, "S3": -1.06, "S4": -1.18}, "mean_basin_volumes_Å3": {"Na": 10.0, "Ag": 25.1, "Ge": 12.8, "S": 33.7}}, "ground_state": {"method": "r²SCAN", "program": "our DFT code", "energy_above_hull_meV_per_atom": 0, "magnetic_order": "none"}, "run_times": {"this_property": ["Our DFT code, r²SCAN single point with Bader charges (30 atoms, 60 k-points): 27 s on 16 vCPUs (AMD EPYC)."]}}